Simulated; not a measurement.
{"formula": "LaCo2B2N", "space_group": "I4/mmm", "property": "relaxed structure and formation energy", "method": {"name": "r²SCAN", "program": "dft", "known_error": "On alloys and other crystals with few anions or none in our tests, it missed measured formation enthalpies by 0.05 eV per atom and volumes by 1.5% on average. Its competing phases and elements may have used any of our builds. Put on one zero, their energies agreed within 0.13 meV per atom in nine of ten, but about one magnetic run in fifty ended in another state."}, "notes": ["A learned potential took the relaxation's first steps, and DFT finished it. No distortion of lower symmetry was looked for, except any that an order of spins or orbitals brings, so the crystal may be unstable against one.", "The hull is built from a list of measured and predicted phases of these elements, in the same method. Most of those were relaxed by a learned potential and then loosely by DFT, which in a few left the potential's cell as it was.", "In our tests the cohesive energies of 22 transition metals missed by 0.4 eV per atom on average, and a compound carries its elements' errors in proportion.", "The states at the Fermi level are averaged over about 0.1 eV.", "Our list of phases has no other structure of this formula, so none was compared."], "values": {"formation_energy_eV_per_atom": -0.688, "energy_above_hull_meV_per_atom": 73, "cohesive_energy_eV_per_atom": 5.78, "band_gap_eV": 0.0, "states_at_fermi_level_per_eV_per_atom": 0.19, "unenhanced_sommerfeld_coefficient_mJ_per_K2_per_mol_of_atoms": 0.46, "density_g_per_cm3": 7.34, "volume_Å3_per_atom": 11.02, "magnetic_order": "none", "dimensions_of_bonding": 3, "is_polar": false, "nearest_neighbours_Å": {"B–N": 1.49, "Co–B": 2.08, "La–N": 2.59}, "neighbours": {"La": "4 N at 2.59 Å, 10 B (8 at 2.99 and 2 at 3.45 Å), 8 Co at 3.07 Å and 4 La at 3.66 Å", "Co": "4 B at 2.08 Å, 4 Co at 2.59 Å and 4 La at 3.07 Å [CoB₄ tetrahedron, angles 103 to 124°]", "B": "1 N at 1.49 Å and 4 Co at 2.08 Å", "N": "2 B at 1.49 Å (180° apart) and 4 La at 2.59 Å"}, "lowest_mixture_of_other_formulas": [{"formula": "LaCo12B6", "space_group": "R-3m", "share_of_atoms": 0.514, "formation_energy_eV_per_atom": -0.244, "structure_is_from": "the Materials Project"}, {"formula": "La3B2N4", "space_group": "Immm", "share_of_atoms": 0.349, "formation_energy_eV_per_atom": -1.514, "structure_is_from": "the Materials Project"}, {"formula": "La2CoB10", "space_group": "Pbam", "share_of_atoms": 0.114, "formation_energy_eV_per_atom": -0.621, "structure_is_from": "Alexandria"}, {"formula": "LaBN2", "space_group": "P-1", "share_of_atoms": 0.023, "formation_energy_eV_per_atom": -1.564, "structure_is_from": "the Materials Project"}], "energy_above_that_mixture_meV_per_atom": 73}, "structure": {"cell": {"a": 3.659, "c": 9.879}, "sites": [["La", "2a", 0, 0, 0], ["Co", "4d", 0, 0.5, 0.25], ["B", "4e", 0, 0, 0.3492], ["N", "2b", 0, 0, 0.5]], "relaxed_in": "r²SCAN", "before_relaxation": {"source": "a calculated one, made by putting other elements into a structure from the Materials Project or the Crystallography Open Database and relaxing it with the learned potential PET-OMat", "space_group": "I4/mmm", "cell": {"a": 3.676, "c": 9.864}, "sites": [["La", "2a", 0, 0, 0], ["Co", "4d", 0, 0.5, 0.25], ["B", "4e", 0, 0, 0.3503], ["N", "2b", 0, 0, 0.5]]}}, "notes_on_the_results": {"notes": ["Through its 4 N, La shares edges with 4 La, and corners with 4 La (La–N–La 180°). That count leaves out Co and B.", "The formation energy is relative to double hcp La, ferromagnetic fcc Co (lower in r²SCAN than its usual form), α-rhombohedral B and N₂ molecules.", "No lower state came from starting with parallel or opposed spins.", "Its electrons could fill whole bands, but these overlap the next by at least 1.17 eV."]}, "run_times": {"relaxation_and_ground_state": ["r²SCAN single point, 10 runs: from 3 s (6 atoms, 147 k-points, spin-polarised) to 15 s (12 atoms, 256 k-points, spin-polarised, light settings) on 4 vCPUs (AMD EPYC), summing to 94 s.", "r²SCAN relaxation (6 atoms, 576 k-points, 6 steps): 7 s on 4 vCPUs (AMD EPYC 9R45).", "r²SCAN single point with band energies (6 atoms, 800 k-points, bands at 284 k-points): 25 s on 4 vCPUs (Intel Xeon Platinum 8375C).", "Together these used 8.4 vCPU-minutes."]}}